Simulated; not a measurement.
{"property": "formation energy and charge levels of a defect in a 2D semiconductor or insulator", "host": "monolayer MoSe₂ (2H)", "formula": "MoSe2", "defect": "Hf on a site of Mo beside O on a site of Se", "symbol": "Hf_Mo–O_Se", "series": ["Atoms on a site of Mo, beside O on a site of Se, in monolayer MoSe₂, with what is put in changing", "Monolayers with Hf on the site of a cation beside O on the site of an anion, with the host changing"], "method": "Plane-wave PAW DFT in our DFT code, on a free-standing monolayer that repeats only in its plane, with no symmetry and no vibrations. r²SCAN+rVV10 made 63 rough relaxations in a cell of 48 sites at one k-point, from different sites, remade bonds, random moves and net spins, and from the lowest neutral shapes among 120 relaxations in a learned potential. The search had no starts from the learned potential PET-MAD. In 3,051 other cases its starts gave a neutral form over 0.1 eV (4% of a typical gap) below the other first starts' in 1.0%, and such a form of another defect in 2.4%. That test covered only neutral states. r²SCAN+rVV10 relaxed the lowest few at each charge in the main cell of 108 sites at Γ, and HSE06, which has no dispersion here, relaxed the lowest few of those, and each charge's shape at the next. r²SCAN+rVV10 also tried HSE06's lowest. rev-vdW-DF2 relaxed only r²SCAN+rVV10's lowest, or failing that HSE06's. Each of these three functionals has its own lattice, which is held. Forces were brought under 0.025 eV/Å. The charges from −2 to +2 were tried. The screened hybrid is a single point on HSE06's structure. It is r²SCAN with a share of exact exchange that follows the sheet's calculated screening, from 6% at short range to 100% at long range. Spin–orbit coupling is only in the values that name it, which are single points with any moment along the normal. Each listed charge's lowest state in the main cell was tested by our DFT code's search for lower electronic states. A charged cell is corrected to a lone defect by our own form of the dielectric-slab correction (after Komsa and others, Phys. Rev. X 4, 031044), with r²SCAN+rVV10's static polarisabilities and the far atoms' potentials.", "lab_check_and_known_error": "This kind missed its lab check for levels, sites and ionisation energies, and passed it for the type of doping. The levels were measured by tunnelling in Mo and W dichalcogenides on substrates, while these sheets are free, and are themselves uncertain by 0.1 to 0.35 eV. With spin–orbit shifts added, HSE06's one-electron levels missed 21 measured depths by 0.30 eV on average (14% of the gap, against a mark of 10%), mostly by being shallower, and ordered 87% of clearly different pairs rightly. Its charge transition levels missed 12 by 0.29 eV (15%), the screened hybrid's by 0.27 (14%), and both ordered only 55% rightly. HSE06 had the measured type of doping in 24 of 26 cases, and the site, shape or spin in 10 of 14, some of them measured on thicker crystals, and two hosts' ionisation energies missed by 3% on average. Before doubtful measurements were set aside those were 25 of 29, 10 of 15 and, for three hosts, 6%. No formation energy was checked against a measurement. In r²SCAN+rVV10, and mostly in Mo and W dichalcogenides, a cell about twice as large moved formation energies and levels by 0.02 eV on average (under 1% of the mean energy or gap), though a shallow carrier's can move by 0.2. In that functional VASP repeated 49 formation energies to 0.02 eV on average (0.7% of their mean size), and 99 levels to under 0.01 eV (0.3% of the gap). In 59 cases from across this kind, a search with three times the starts found an HSE06 state that was over 0.1 eV lower (4% of a typical gap) at 10 of 195 charges, by up to 0.85 eV, though at none in a Mo or W dichalcogenide.", "definitions": "A defect counts as named while its guests stay near their sites and no other atom leaves its own by most of a bond. Other defects of the same atoms, such as swaps, weren't searched in full. Charge transition levels are thermodynamic, between the lowest shapes and spins found at each charge, and include the weakly screened energy of charging a sheet in vacuum. Of the band gaps, only the screened hybrid's and G₀W₀'s have that energy too, so a level just beyond another method's edge (a negative depth) can be inside a free sheet's gap. The screened hybrid's depths can be a few tenths of an eV too large, as its gap is mostly wider than G₀W₀'s and lacks spin–orbit coupling. A substrate or a dielectric would narrow the gap, and make donors and acceptors shallower. A carrier spreads over the cell if its mean weight on the outer half of the atoms is over 60% of that on all. A charge that is only such a carrier isn't counted, and a method that doesn't hold a charge has no value for its levels. A defect that is positive at mid-gap acts as a donor, and one that is negative as an acceptor, while a neutral one may still be a deep trap. There two charges are given where a level lies within 0.1 eV, and a neutral defect's spread carrier counts as given up. The screening length is 2π times the in-plane polarisability. One-electron levels are Kohn–Sham eigenvalues above that method's valence band, aligned by the far atoms with no charge correction. They're among the ten bands on either side of the last filled one, less those that spread over the cell. Without spin or spin–orbit coupling each holds two electrons. HSE06's solid reservoirs have r²SCAN+rVV10's cells, which are scaled to its own minimum unless they hold layers, chains or molecules. In a limit that is rich in one of the host's elements, the monolayer sets the other's, and no further compound is considered. A method in which the monolayer is unstable against its elements has no such limits. Heights count from the bent sheet, and nearest atoms are in Å from the defect's middle, with z along the normal. Moments are Hirshfeld's. A small v is a vacancy.", "notes": ["Hf_Mo–O_Se(+1) has another spin within 0.05 eV in HSE06, so its spin is undecided.", "Hf_Mo–O_Se(+1) has opposed moments in HSE06, which favours them, so it may be a broken-symmetry stand-in for the true spin state. Its largest moment is 0.4 μB there, and 0.3 in r²SCAN+rVV10.", "Hf_Mo–O_Se(0) has another spin within 0.05 eV in HSE06, so its spin is undecided.", "Hf_Mo–O_Se(0) has opposed moments in HSE06, which favours them, so it may be a broken-symmetry stand-in for the true spin state. Its largest moment is 0.5 μB there, and 0.4 in r²SCAN+rVV10.", "In HSE06 the level to the charge +2 lies well inside the valence band, and isn't listed."], "host_values": {"lattice_constants_Å": {"HSE06": [3.281], "r²SCAN+rVV10": [3.304], "rev-vdW-DF2": [3.304]}, "bonds_in_HSE06_Å": {"Mo–Se": [2.51]}, "band_gap_eV": {"HSE06": 1.98, "screened hybrid": 2.44, "r²SCAN+rVV10": 1.57, "rev-vdW-DF2": 1.49, "r²SCAN+rVV10 with spin–orbit coupling": 1.46, "G₀W₀ from r²SCAN, on HSE06's structure": 2.18}, "valence_band_from_the_vacuum_eV": {"HSE06": -5.72, "screened hybrid": -5.99, "r²SCAN+rVV10": -5.58, "rev-vdW-DF2": -5.53, "r²SCAN+rVV10 with spin–orbit coupling": -5.48}, "static_screening_length_in_r²SCAN+rVV10_Å": 49.5, "carriers_trapped_by_the_perfect_sheet": {"about": "In the same cells and methods, the sheet with no defect was searched for a pair of holes or of electrons that traps itself, from joined atoms and broken bonds, and in HSE06 for a single carrier, from a few distortions. A positive depth means that they are lower trapped than in the band, and a negative one that the state is metastable. No barrier to trapping was calculated, and none of this was checked against a measurement.", "states": [{"carriers": "an electron", "structure_in_HSE06": "No bond is made or broken. The largest moment is 0.53 μB, on Mo.", "transition": "(0/-1)", "below_the_conduction_band_eV": {"HSE06": -0.29, "screened hybrid": -0.07}}]}, "formation_energy_eV_per_formula_unit": {"HSE06": -2.31, "r²SCAN+rVV10": -2.05, "rev-vdW-DF2": -1.85}}, "formation_energy_when_neutral_eV": {"from hcp Hf, O₂ gas, bcc Mo and solid Se (P3_121)": {"HSE06": -2.19, "r²SCAN+rVV10": -2.73, "rev-vdW-DF2": -2.57}, "on the two limits": "They are lower bounds, since a guest's own compounds with the host's elements may form first, which can raise them by several eV.", "Mo-rich, with Hf from hcp Hf and O from O₂ gas": {"HSE06": -3.34, "r²SCAN+rVV10": -3.75, "rev-vdW-DF2": -3.49}, "Se-rich, with Hf from hcp Hf and O from O₂ gas": {"HSE06": -4.5, "r²SCAN+rVV10": -4.78, "rev-vdW-DF2": -4.41}}, "energy_to_part_it_into_its_two_neutral_defects_eV": {"HSE06": 0.6, "r²SCAN+rVV10": 0.58, "rev-vdW-DF2": 0.6}, "charge_with_the_Fermi_level_at_mid_gap": {"HSE06": "-1", "screened hybrid": "-1", "r²SCAN+rVV10": "-1", "rev-vdW-DF2": "-1"}, "charges_stable_within_the_gap": {"HSE06": [0, -1, -2], "screened hybrid": [1, 0, -1, -2]}, "charge_transition_levels": [{"transition": "(+1/0)", "from_the_vacuum_eV": {"HSE06": -5.77, "screened hybrid": -5.78, "r²SCAN+rVV10": -5.77, "r²SCAN+rVV10 with spin–orbit coupling": -5.74}, "above_the_valence_band_eV": {"HSE06": -0.05, "screened hybrid": 0.21, "r²SCAN+rVV10": -0.19, "r²SCAN+rVV10 with spin–orbit coupling": -0.25}, "below_the_conduction_band_eV": {"HSE06": 2.03, "screened hybrid": 2.23, "r²SCAN+rVV10": 1.76, "r²SCAN+rVV10 with spin–orbit coupling": 1.72}}, {"transition": "(0/-1)", "from_the_vacuum_eV": {"HSE06": -4.96, "screened hybrid": -4.98, "r²SCAN+rVV10": -4.97, "rev-vdW-DF2": -4.97, "r²SCAN+rVV10 with spin–orbit coupling": -4.96}, "above_the_valence_band_eV": {"HSE06": 0.76, "screened hybrid": 1.01, "r²SCAN+rVV10": 0.61, "rev-vdW-DF2": 0.56, "r²SCAN+rVV10 with spin–orbit coupling": 0.52}, "below_the_conduction_band_eV": {"HSE06": 1.22, "screened hybrid": 1.43, "r²SCAN+rVV10": 0.96, "rev-vdW-DF2": 0.93, "r²SCAN+rVV10 with spin–orbit coupling": 0.94}}, {"transition": "(-1/-2)", "from_the_vacuum_eV": {"HSE06": -4.04, "screened hybrid": -4.05, "r²SCAN+rVV10": -4.04, "rev-vdW-DF2": -4.08, "r²SCAN+rVV10 with spin–orbit coupling": -4.04}, "above_the_valence_band_eV": {"HSE06": 1.68, "screened hybrid": 1.93, "r²SCAN+rVV10": 1.54, "rev-vdW-DF2": 1.45, "r²SCAN+rVV10 with spin–orbit coupling": 1.45}, "below_the_conduction_band_eV": {"HSE06": 0.3, "screened hybrid": 0.5, "r²SCAN+rVV10": 0.03, "rev-vdW-DF2": 0.04, "r²SCAN+rVV10 with spin–orbit coupling": 0.02}}], "agreement_of_the_methods": "HSE06, r²SCAN+rVV10 and rev-vdW-DF2 agree on the sign of the formation energy from the elements, and span 0.54 eV, or 20% of the largest. HSE06, screened hybrid, r²SCAN+rVV10 and rev-vdW-DF2 agree on its charge at mid-gap. From the vacuum, the 3 functionals' (+1/0) levels span 0.01 eV, or 1% of HSE06's gap. From the vacuum, the 4 functionals' (0/-1) levels span 0.02 eV, or 1% of HSE06's gap. From the vacuum, the 4 functionals' (-1/-2) levels span 0.04 eV, or 2% of HSE06's gap.", "states": [{"charge": 1, "method": "HSE06", "net_spin_μB": 1, "structure": "One Hf lies 0.05 Å along the normal and 0.16 Å sideways from a site of Mo, with 1 O at 2.04 Å, 5 Se at 2.64 (×2), 2.66 (×2) and 2.70 Å and 6 Mo at 3.18 (×2), 3.37 (×2) and 3.50 (×2) Å. One O lies 0.72 Å inwards and 0.12 Å sideways from a site of Se, with 1 Hf at 2.04 Å and 2 Mo at 2.06 Å. The two sites are 2.51 Å apart. The Hf and the O are 2.05 Å apart.", "largest_moments_μB": ["Mo 0.44", "Mo 0.44", "Mo -0.40", "Mo -0.39", "Mo 0.33", "Mo 0.33", "Hf 0.11"], "Bader_charges_e": ["Hf +2.05", "O -1.19"], "one_electron_levels_in_the_gap_eV": {"HSE06": ["0.74: up, empty, 62% on Mo, 29% on Se, 7% on Hf", "1.59: up, empty, 73% on Mo, 25% on Se", "1.94: up, empty, 58% on Mo, 38% on Se", "0.58: down, empty, 65% on Mo, 25% on Se, 7% on Hf", "0.70: down, empty, 56% on Mo, 30% on Se, 10% on Hf", "1.80: down, empty, 76% on Mo, 23% on Se"], "r²SCAN+rVV10 with spin–orbit coupling": ["0.11: empty", "0.23: empty", "0.27: empty", "1.27: empty", "1.35: empty"]}, "charge_correction_eV": 0.69, "nearest_atoms": ["Hf 0.00 -0.93 0.00", "O 0.00 0.93 0.85", "Mo -1.56 1.84 -0.15", "Mo 1.56 1.84 -0.15", "Se 1.72 -2.05 1.65", "Se -1.72 -2.05 1.65", "Se 1.72 -2.08 -1.67", "Se -1.72 -2.08 -1.67", "Se 0.00 0.93 -1.96", "Se 3.17 0.83 1.56", "Se -3.17 0.83 1.56", "Se -1.60 3.63 1.59", "Se 1.60 3.63 1.59", "Mo 1.70 -3.98 0.01", "Mo -1.70 -3.98 0.01", "Mo 3.36 -1.11 -0.03", "Mo -3.36 -1.11 -0.03", "Mo 0.00 4.60 -0.08"], "next_states_found": [{"higher_by_eV": {"HSE06": 0.03}, "net_spin_μB": 3, "structure": "One Hf lies 0.05 Å along the normal and 0.16 Å sideways from a site of Mo, with 1 O at 2.05 Å, 5 Se at 2.63 (×2), 2.66 (×2) and 2.70 Å and 6 Mo at 3.18 (×2), 3.37 (×2) and 3.50 (×2) Å. One O lies 0.71 Å inwards and 0.12 Å sideways from a site of Se, with 1 Hf at 2.05 Å and 2 Mo at 2.07 Å. The two sites are 2.52 Å apart. The Hf and the O are 2.05 Å apart."}]}, {"charge": 0, "method": "HSE06", "net_spin_μB": 0, "structure": "One Hf lies 0.17 Å sideways from a site of Mo, with 1 O at 2.05 Å, 5 Se at 2.62, 2.64, 2.66 (×2) and 2.68 Å and 6 Mo at 3.10, 3.17, 3.28, 3.40, 3.47 and 3.51 Å. One O lies 0.71 Å inwards and 0.11 Å sideways from a site of Se, with 2 Mo at 2.04 and 2.07 Å and 1 Hf at 2.05 Å. The two sites are 2.51 Å apart. The Hf and the O are 2.04 Å apart.", "largest_moments_μB": ["Mo 0.46", "Mo -0.43", "Mo -0.36", "Mo 0.33", "Mo 0.11", "Mo -0.08"], "Bader_charges_e": ["Hf +2.02", "O -1.19"], "one_electron_levels_in_the_gap_eV": {"HSE06": ["0.77: up, empty, 59% on Mo, 29% on Se, 9% on Hf", "1.84: up, empty, 77% on Mo, 22% on Se", "0.86: down, empty, 60% on Mo, 30% on Se, 8% on Hf", "1.80: down, empty, 73% on Mo, 25% on Se"], "r²SCAN+rVV10 with spin–orbit coupling": ["0.28: empty", "0.38: empty"]}, "nearest_atoms": ["Hf 0.03 -0.92 -0.03", "O -0.03 0.92 0.86", "Mo -1.55 1.83 -0.15", "Mo 1.57 1.77 -0.14", "Se -1.71 -2.04 1.64", "Se 1.70 -2.05 1.65", "Se -1.73 -2.08 -1.67", "Se 1.71 -2.09 -1.70", "Se 0.00 0.92 -1.97", "Se -3.17 0.83 1.56", "Se 3.18 0.84 1.58", "Se -1.61 3.63 1.58", "Se 1.60 3.61 1.57", "Mo 3.31 -1.06 -0.04", "Mo 1.70 -3.97 0.00", "Mo -1.71 -3.97 0.00", "Mo -3.37 -1.11 -0.03", "Mo -0.01 4.61 -0.08"], "next_states_found": [{"higher_by_eV": {"HSE06": 0.02}, "net_spin_μB": 2, "structure": "One Hf lies 0.17 Å sideways from a site of Mo, with 1 O at 2.05 Å, 5 Se at 2.62, 2.64 and 2.67 (×3) Å and 6 Mo at 3.10, 3.17, 3.28, 3.40, 3.47 and 3.52 Å. One O lies 0.70 Å inwards and 0.11 Å sideways from a site of Se, with 2 Mo at 2.04 and 2.07 Å and 1 Hf at 2.05 Å. The two sites are 2.51 Å apart. The Hf and the O are 2.05 Å apart."}]}, {"charge": -1, "method": "HSE06", "net_spin_μB": 1, "structure": "One Hf lies 0.18 Å sideways from a site of Mo, with 1 O at 2.04 Å, 5 Se at 2.65 Å and 6 Mo at 3.10 (×2), 3.32 (×2) and 3.50 (×2) Å. One O lies 0.69 Å inwards and 0.10 Å sideways from a site of Se, with 1 Hf at 2.04 Å and 2 Mo at 2.06 Å. The two sites are 2.52 Å apart. The Hf and the O are 2.04 Å apart.", "largest_moments_μB": ["Mo 0.40", "Mo 0.40", "Hf 0.07", "Mo 0.05", "Mo 0.05"], "Bader_charges_e": ["Hf +2.00", "O -1.19"], "one_electron_levels_in_the_gap_eV": {"HSE06": ["0.20: up, filled, 56% on Mo, 30% on Se, 9% on Hf, 5% on O", "1.88: up, empty, 77% on Mo, 22% on Se", "0.15: down, filled, 69% on Mo, 25% on Se, 5% on Hf", "0.19: down, filled, 64% on Mo, 27% on Se, 6% on Hf", "1.03: down, empty, 59% on Mo, 31% on Se, 7% on Hf"], "r²SCAN+rVV10 with spin–orbit coupling": ["0.03: filled", "0.18 (×2): filled", "0.55: empty"]}, "charge_correction_eV": 0.74, "nearest_atoms": ["Hf 0.00 -0.91 -0.04", "O 0.00 0.91 0.88", "Mo -1.57 1.77 -0.14", "Mo 1.57 1.77 -0.14", "Se 1.70 -2.04 1.64", "Se -1.70 -2.04 1.64", "Se 1.71 -2.09 -1.70", "Se -1.71 -2.09 -1.70", "Se 0.00 0.90 -1.98", "Se 3.18 0.84 1.58", "Se -3.18 0.84 1.58", "Se -1.60 3.60 1.57", "Se 1.60 3.60 1.57", "Mo 3.32 -1.07 -0.04", "Mo -3.32 -1.07 -0.04", "Mo 1.71 -3.97 0.00", "Mo -1.71 -3.97 0.00", "Mo 0.00 4.60 -0.08"]}, {"charge": -2, "method": "HSE06", "net_spin_μB": 0, "structure": "One Hf lies 0.13 Å sideways from a site of Mo, with 1 O at 2.08 Å, 5 Se at 2.63 (×4) and 2.65 Å and 6 Mo at 3.13 (×2), 3.31 (×2) and 3.44 (×2) Å. One O lies 0.70 Å inwards and 0.09 Å sideways from a site of Se, with 2 Mo at 2.05 Å and 1 Hf at 2.08 Å. The two sites are 2.51 Å apart. The Hf and the O are 2.09 Å apart.", "Bader_charges_e": ["Hf +1.99", "O -1.19"], "one_electron_levels_in_the_gap_eV": {"HSE06": ["0.24 (×2): filled, 66% on Mo, 28% on Se, 6% on Hf", "0.47: filled, 56% on Mo, 32% on Se, 8% on Hf"], "r²SCAN+rVV10 with spin–orbit coupling": ["0.11 (×2): filled", "0.25 (×2): filled", "0.45 (×2): filled"]}, "charge_correction_eV": 2.94, "nearest_atoms": ["Hf 0.00 -0.93 -0.08", "O 0.00 0.93 0.87", "Mo -1.55 1.79 -0.15", "Mo 1.55 1.79 -0.15", "Se 1.67 -2.00 1.64", "Se -1.67 -2.00 1.64", "Se 1.70 -2.06 -1.73", "Se -1.70 -2.06 -1.73", "Se 0.00 0.93 -1.98", "Se 3.17 0.85 1.56", "Se -3.17 0.85 1.56", "Se -1.60 3.62 1.58", "Se 1.60 3.62 1.58", "Mo 3.31 -1.06 -0.05", "Mo -3.31 -1.06 -0.05", "Mo 1.66 -3.94 -0.02", "Mo -1.66 -3.94 -0.02", "Mo 0.00 4.63 -0.07"]}], "run_times": ["r²SCAN+rVV10 single point in our DFT code (48 atoms): 16 s on 4 vCPUs (AMD EPYC).", "r²SCAN+rVV10 rough relaxations of the search, up to eight in turn, in our DFT code, 15 runs (48 atoms): 82 to 1,920 s each on 4 vCPUs (AMD EPYC 9755).", "relaxations with a learned potential, and not DFT (48 atoms): 3 s on one shared H100.", "r²SCAN+rVV10 single point in our DFT code, 6 runs (108 atoms): 47 to 245 s each on 16 vCPUs (AMD EPYC, AMD EPYC 9755).", "r²SCAN+rVV10 relaxation in our DFT code, 8 runs (108 atoms): 123 to 339 s each on 16 vCPUs (AMD EPYC 9755, Intel Xeon 6975P-C).", "HSE06 single point in our DFT code (108 atoms): 20 s on one H200.", "HSE06 relaxation in our DFT code, 10 runs (108 atoms): 16 to 30 s each on one H100.", "HSE06 search for a lower electronic state in our DFT code, 5 runs (108 atoms): 63 to 298 s each on one H100.", "screened hybrid single point in our DFT code (108 atoms): 43 s on one H200.", "screened hybrid single point with a search for a lower electronic state in our DFT code, 5 runs (108 atoms): 58 to 151 s each on one H100.", "rev-vdW-DF2 single point in our DFT code (108 atoms): 37 s on 16 vCPUs (AMD EPYC).", "rev-vdW-DF2 relaxation with a search for a lower electronic state in our DFT code, 5 runs (108 atoms): 132 to 587 s each on 16 vCPUs (AMD EPYC 9755, Intel Xeon 6975P-C).", "r²SCAN+rVV10 search for a lower electronic state in our DFT code, 4 runs (108 atoms): 650 to 1,014 s each on 16 vCPUs (AMD EPYC 9755, Intel Xeon 6975P-C).", "r²SCAN+rVV10 spin–orbit single point in our DFT code (108 atoms): 20 s on one H200.", "r²SCAN+rVV10 spin–orbit single point with a search for a lower electronic state in our DFT code, 4 runs (108 atoms): 25 to 72 s each on one H100."]}